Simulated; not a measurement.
{"formula": "Ag2PdRuF8", "space_group": "P-1", "property": "electric field gradients and quadrupole couplings", "method": {"name": "r²SCAN", "program": "dft", "known_error": "In our tests on 74 crystals, none a known magnet or with a U, 83 quadrupole couplings lay typically 10% from the measured ones, but small ones can be far off, and in four salts with nearly degenerate d orbitals Fe's Mössbauer splittings were mostly 1.6 to 3 times too large."}, "notes": ["The gradients are for atoms at rest. Vzz is the tensor's principal value of largest size. A coupling is the size of eQVzz/h, for the isotope's tabulated quadrupole moment Q (Stone, IAEA, INDC(NDS)-0833, 2021). A site's number counts its element's sites in the structure's order.", "The gradients are those of the magnetic state, whose order, uneven filling of the orbitals or slight distortion can give a site a gradient or an asymmetry that the structure's symmetry forbids. Where it makes a site's atoms differ, the largest is given. An NQR line leaves out the hyperfine field of that order, which would split it.", "The remaining notes are on the crystal's structure and ground state.", "r²SCAN can choose the wrong magnetic order, or give one to a crystal that really has none."], "caution": "The crystal's structure or ground state is in some doubt; see the notes after the results.", "structure": {"cell": {"a": 4.75, "b": 5.235, "c": 7.03, "alpha": 87.22, "beta": 90.59, "gamma": 87.19}, "sites": [["Ag", "2i", 0.4451, 0.5186, 0.7444], ["Pd", "1a", 0, 0, 0], ["Ru", "1b", 0, 0, 0.5], ["F", "2i", 0.148, 0.1227, 0.7407], ["F", "2i", 0.1112, 0.2962, 0.3497], ["F", "2i", 0.3007, 0.7296, 1.0144], ["F", "2i", 0.3385, 0.8036, 0.4614]], "relaxed_in": "r²SCAN", "starting_structure": "a calculated one from the Alexandria database"}, "values": {"sites": {"Ag": {"Vzz_1e21_V_per_m2": 3.02, "asymmetry": 0.38}, "Pd": {"Vzz_1e21_V_per_m2": null}, "Ru": {"Vzz_1e21_V_per_m2": 17.0, "asymmetry": 0.69, "Vzz_axis": "at 21° to its shortest bond (to F)", "isotope": "101Ru", "quadrupole_coupling_size_MHz": 189, "highest_NQR_line_MHz": 52.6}, "F1": {"Vzz_1e21_V_per_m2": 13.0, "asymmetry": 0.75}, "F2": {"Vzz_1e21_V_per_m2": 13.7, "asymmetry": 0.42}, "F3": {"Vzz_1e21_V_per_m2": 15.7, "asymmetry": 0.39}, "F4": {"Vzz_1e21_V_per_m2": 12.7, "asymmetry": 0.29}}}, "ground_state": {"method": "r²SCAN", "program": "dft", "energy_above_hull_meV_per_atom": 36, "magnetic_order": "antiferromagnetic"}, "notes_on_the_results": {"notes": ["In 10²¹ V/m², Vzz comes out as −30.2 (asymmetry 0.06) at Pd. That isn't given as a value, since it's what is left of large parts that cancel, on which our codes have disagreed.", "By Löwdin's projections, Ru's d orbitals hold 5.89 electrons, and dxy + dx²−y² − (dxz + dyz)/2 − dz² is +0.64, with z along the axis of Vzz. These counts move charge from anions to cations, so they compare only between sites with like neighbours, and to about 0.03 electron. A positive imbalance makes Vzz more positive, but uneven p orbitals, which aren't counted, often outweigh it.", "The remaining notes are on the crystal's structure and ground state.", "Without a U, the gap in r²SCAN of a compound with moments on an open d shell can be several times too narrow.", "The ground state leaves out spin–orbit coupling, which is strong on Ru, and can change or remove the moments, and with them the order and any gap."]}, "run_times": {"this_property": ["r²SCAN single point with electric field gradients (24 atoms, 112 k-points, spin-polarised): 39 s on 16 vCPUs (AMD EPYC).", "r²SCAN single point (24 atoms, 112 k-points, spin-polarised): 50 s on 16 vCPUs (AMD EPYC).", "Together these used 24 vCPU-minutes."]}}